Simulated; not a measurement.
{"formula": "K2BiUO6", "space_group": "P4/m", "property": "spin–orbit splittings at the band edges", "method": {"name": "r²SCAN with spin–orbit coupling", "program": "dft", "known_error": "In our tests on 11 semiconductors with no atom heavier than tellurium, r²SCAN's split-off energies were typically 5% under the measured ones (in Carrier and Wei, arXiv:cond-mat/0403409), while its gaps are usually too narrow, and its spin splittings have had only one test against measurement (Sakano et al., arXiv:1205.3005)."}, "notes": ["The bands, and so the gap, were made self-consistent with spin–orbit coupling, with no atom moved.", "The crystal has an inversion, which with time reversal keeps every level twofold, so no band's spins are split.", "The remaining notes are on the crystal's structure and ground state.", "Where empty 5f levels set the gap, that in r²SCAN can be far narrower than a hybrid functional's, and we haven't tested it against measurement."], "values": {"r²SCAN_gap_without_the_coupling_eV": 1.11, "r²SCAN_gap_with_the_coupling_eV": 1.03, "valence_top_at": "R", "conduction_bottom_at": "M", "valence_spin_splitting_meV": 0, "valence_spin_splitting_coefficient_α_eV_Å": 0, "conduction_spin_splitting_meV": 0, "conduction_spin_splitting_coefficient_α_eV_Å": 0}, "structure": {"cell": {"a": 6.038, "c": 8.623}, "sites": [["K", "4i", 0, 0.5, 0.2442], ["Bi", "1a", 0, 0, 0], ["Bi", "1d", 0.5, 0.5, 0.5], ["U", "1b", 0, 0, 0.5], ["U", "1c", 0.5, 0.5, 0], ["O", "2g", 0, 0, 0.2409], ["O", "2h", 0.5, 0.5, 0.2291], ["O", "4j", 0.2474, 0.2536, 0], ["O", "4k", 0.1916, 0.7271, 0.5]], "relaxed_in": "r²SCAN", "starting_structure": "a calculated one from the Alexandria database"}, "ground_state": {"method": "r²SCAN", "program": "dft", "energy_above_hull_meV_per_atom": 4, "magnetic_order": "none"}, "notes_on_the_results": {"notes": ["Without the coupling, neither edge is a threefold level that lies clear of the other bands, so no split-off energy is given."]}, "run_times": {"this_property": ["r²SCAN+SOC single point with band energies (20 atoms, 36 k-points, with a search for the band edges over many further k-points): 17 s on 16 vCPUs (Intel Xeon)."]}}